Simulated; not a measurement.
{"formula": "CaLaAu2", "space_group": "Fm-3m", "property": "Bader charges", "method": {"name": "r²SCAN, with Bader's analysis of the density", "program": "our DFT code", "known_error": "In our tests on over 100 crystals, our DFT code's and VASP's mean charges of an element differed by 0.01 e in the median, and by about 0.3 e at most, in perchlorates, where our DFT code's match a calculation with all the electrons."}, "notes": ["A Bader charge is not an oxidation state: in a salt it's usually smaller, and in an alloy it also counts how the atoms share the space.", "Our own script averages the atoms' charges, and gives any maximum of the density on a bond between two like atoms of a non-metal or metalloid to those atoms.", "Electrons between the atoms, as in an electride, count as an atom's unless the density has a maximum there.", "The values leave out spin–orbit coupling."], "structure": {"cell": {"a": 7.388}, "sites": [["Ca", "4a", 0, 0, 0], ["La", "4b", 0.5, 0.5, 0.5], ["Au", "8c", 0.25, 0.25, 0.25]], "relaxed_in": "r²SCAN", "starting_structure": "a calculated one from the Alexandria database"}, "values": {"mean_charges_e": {"Ca": 1.38, "La": 1.51, "Au": -1.45}, "mean_basin_volumes_Å3": {"Ca": 14.1, "La": 22.4, "Au": 32.1}}, "ground_state": {"method": "r²SCAN", "program": "our DFT code", "energy_above_hull_meV_per_atom": 17, "magnetic_order": "none"}, "notes_on_the_results": {"notes": ["The remaining notes are on the crystal's structure and ground state.", "The crystal lies 17 meV per atom above another structure of this formula, one built by analogy with a form of LaEuAu₂, in space group P2_1/m."]}, "run_times": {"this_property": ["Our DFT code, r²SCAN single point with Bader charges (4 atoms, 13×13×13 k-mesh): 9 s on 4 vCPUs (AMD EPYC)."]}}